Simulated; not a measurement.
{"formula": "AlCl3", "space_group": "C2/m", "property": "surface energy and band edges", "of": {"face": "(0 0 1)", "termination": "3 Cl, with 2 Al at 1.32 Å beneath it as cut"}, "method": {"name": "r²SCAN+rVV10 on a slab, with HSE06 for the band edges that are marked so", "program": "dft", "known_error": "In our tests on ten faces, ionisation energies were on average 0.4 eV off in HSE06 and 0.8 in r²SCAN, and up to 1.1 and 1.7 too low (MgO), and seven faces' affinities 0.3 and 0.4 eV off on average, and up to 0.9 and 1.2; the surface energy is untested."}, "notes": ["Layers, chains or molecules can stay where the learned potential left them, with forces under the limit, so the outer atoms' moves are unsure.", "The cut breaks no bond between nearest neighbours.", "The slab is bare and stoichiometric. A learned potential (PET-OMat) chose its cut and starting positions, from which r²SCAN+rVV10 relaxed it, with its middle held. A reconstruction may have been missed.", "The remaining notes are on the crystal's structure and ground state.", "The gap of a halide in r²SCAN+rVV10 is typically 25 to 35% too narrow, by our tests."], "structure": {"cell": {"a": 5.924, "b": 10.254, "c": 6.12, "beta": 108.36}, "sites": [["Al", "4g", 0, 0.1665, 0], ["Cl", "4i", 0.2165, 0, 0.2294], ["Cl", "8j", 0.2478, 0.1783, 0.7727]], "relaxed_in": "r²SCAN+rVV10", "starting_structure": "a measured one from the Crystallography Open Database", "slab": {"atoms": 32, "thickness_A": 23.2, "surface_cell": {"a": 5.92, "b": 5.92, "gamma": 120.0}}}, "values": {"surface_energy_J_per_m2": 0.11, "cleavage_energy_meV_per_A2": 13.1, "ionisation_energy_eV": 8.08, "electron_affinity_eV": 2.31, "ionisation_energy_hse06_eV": 8.67, "electron_affinity_hse06_eV": 2.09, "gap_at_face_eV": 5.77, "tensile_surface_stress_averaged_over_directions_N_per_m": 0.0, "outer_atoms_move_out_from_slab_middle_A": {"Cl": 0.01}}, "ground_state": {"method": "r²SCAN+rVV10", "program": "dft", "energy_above_hull_meV_per_atom": 0, "magnetic_order": "none"}, "run_times": {"this_property": ["The learned potential PET-OMat, first guess at the structure, which DFT may not use (8 atoms): 14 s on 4 vCPUs (Intel Xeon).", "The learned potential PET-OMat, screening and relaxations of candidate slabs, 3 runs (at most 128 atoms): from 38 s (1 face) to 5.9 min (16 faces) on 16 vCPUs (AMD EPYC), summing to 7.3 min.", "r²SCAN+rVV10 relaxation in a fixed cell, 2 runs (24 atoms, 9 k-points, cell with vacuum): 15 s (3 steps) and 15 s (4 steps) on 4 vCPUs (Intel Xeon 6975P-C).", "r²SCAN+rVV10 relaxation in a fixed cell (24 atoms, 9 k-points, cell with vacuum, 11 steps): 4 s on one H100 GPU.", "r²SCAN+rVV10 single point, 6 runs: from 8 s (8 atoms, 80 k-points) to 26 s (24 atoms, 16 k-points, cell with vacuum) on 4 vCPUs (Intel Xeon), summing to 95 s.", "r²SCAN+rVV10 relaxation in a fixed cell, 7 runs (9 k-points, cell with vacuum): from 9 s (32 atoms, 2 steps) to 15 s (24 atoms, 7 steps) on 16 vCPUs (AMD EPYC), summing to 83 s.", "r²SCAN+rVV10 single point, 7 runs (16 k-points, cell with vacuum): from 10 s (24 atoms) to 19 s (40 atoms) on 16 vCPUs (AMD EPYC), summing to 96 s.", "r²SCAN+rVV10 single point, 5 runs (24 atoms, cell with vacuum): from 12 s to 16 s (both of those: 6 k-points) on 4 vCPUs (AMD EPYC), summing to 72 s.", "r²SCAN+rVV10 single point with band energies, 5 runs (16 k-points, cell with vacuum): from 26 s (32 atoms, bands at 29 k-points) to 45 s (40 atoms, bands at 29 k-points) on 16 vCPUs (AMD EPYC), summing to 2.8 min.", "r²SCAN+rVV10 single point with band energies, 2 runs (8 atoms, bands at 1 k-point): 5 s (30 k-points) and 5 s (36 k-points) on 4 vCPUs (AMD EPYC).", "HSE06 single point with band energies (8 atoms, 30 k-points, bands at 4 k-points): 13 s on 16 vCPUs (Intel Xeon).", "HSE06 single point, 5 runs (24 atoms, cell with vacuum): from 17 s to 30 s (both of those: 6 k-points) on 16 vCPUs (AMD EPYC), summing to 2.0 min.", "Together these used 4.3 vCPU-hours and 4 s of an H100.", "These runs were for 5 cuts of its faces together."]}}